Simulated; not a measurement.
{"formula": "C2H7NS", "space_group": "Cc", "property": "relaxed structure and formation energy", "method": {"name": "r²SCAN+rVV10", "program": "dft", "known_error": "On molecular and organic crystals with hydrogen in our tests, none with a Hubbard U, it put 14 formation energies 0.1 eV per atom below their measured enthalpies, and made volumes 5% too small, on average. Its competing phases and elements may have used any of our builds. Put on one zero, their energies agreed within 0.13 meV per atom in nine of ten, but about one magnetic run in fifty ended in another state."}, "notes": ["The hull is built from a list of measured and predicted phases of these elements, in the same method. Most of those were relaxed by a learned potential and then loosely by DFT, which in a few left the potential's cell as it was.", "The formation energy leaves out zero-point energy, which matters with so much hydrogen, and in our tests those of compounds rich in N–H bonds lay 0.06 to 0.19 eV per atom below their measured enthalpies.", "The cohesive energy is relative to free atoms, and not to free molecules.", "An organic compound can lie far above the hull and still keep, since its bonds change only over high barriers.", "A label such as C1 counts that element's sites, in the structure's order.", "The formation energy is relative to graphite, H₂ molecules, N₂ molecules and orthorhombic S₈.", "Our list of phases has no other structure of this formula, so none was compared.", "In a crystal of molecules, the gap in r²SCAN+rVV10 was typically 35 to 45% narrower than by G₀W₀ in our tests."], "structure": {"cell": {"a": 5.199, "b": 9.13, "c": 8.779, "beta": 100.13}, "sites": [["C", "4a", 0, 0.0039, 0], ["C", "4a", 0.2334, 0.4895, 0.8978], ["H", "4a", -0.0212, 0.3726, 0.244], ["H", "4a", 0.0829, 0.4628, 0.9661], ["H", "4a", 0.1428, 0.0354, 0.9282], ["H", "4a", 0.151, 0.2891, 0.4018], ["H", "4a", 0.2325, 0.4036, 0.8111], ["H", "4a", 0.3031, 0.3414, 0.2496], ["H", "4a", 0.4949, 0.4072, 0.5829], ["N", "4a", 0.1622, 0.3694, 0.3169], ["S", "4a", 0.0985, 0.1665, 0.6019]], "relaxed_in": "r²SCAN+rVV10", "before_relaxation": {"source": "a measured one from the Crystallography Open Database", "space_group": "Cc", "cell": {"a": 5.187, "b": 9.311, "c": 8.847, "beta": 100.81}, "sites": [["C", "4a", 0, 0.0007, 0], ["C", "4a", 0.2318, 0.4904, 0.899], ["H", "4a", 0.0238, 0.37, 0.263], ["H", "4a", 0.0998, 0.466, 0.9624], ["H", "4a", 0.1309, 0.0251, 0.9357], ["H", "4a", 0.1508, 0.311, 0.403], ["H", "4a", 0.2312, 0.4135, 0.8217], ["H", "4a", 0.2588, 0.349, 0.247], ["H", "4a", 0.4999, 0.4211, 0.5758], ["N", "4a", 0.1637, 0.3699, 0.3201], ["S", "4a", 0.0941, 0.1671, 0.6015]]}}, "values": {"formation_energy_eV_per_atom": -0.201, "energy_above_hull_meV_per_atom": 79, "cohesive_energy_eV_per_atom": 3.81, "band_gap_eV": 3.94, "gap_is_direct": false, "least_direct_gap_eV": 3.99, "density_g_per_cm3": 1.25, "volume_Å3_per_atom": 9.32, "magnetic_order": "none", "dimensions_of_bonding": 0, "is_polar": true, "nearest_neighbours_Å": {"H–N": 1.05, "C–H": 1.09, "C–S": 1.82}, "neighbours": {"C1": "2 H at 1.09 Å (107° apart), 1 C at 1.52 Å and 1 S at 1.82 Å (C–C–S 111°)", "C2": "2 H at 1.09 Å (108° apart), 1 N at 1.49 Å and 1 C at 1.52 Å (N–C–C 109°)", "H1, H4 and H6": "1 N at 1.05 Å, facing 1 S at 2.14 to 2.18 Å (N–H···S 167 to 169°)", "H2, H3, H5 and H7": "1 C at 1.09 Å", "N": "3 H at 1.05 Å and 1 C at 1.49 Å", "S": "1 C at 1.82 Å"}, "lowest_mixture_of_other_formulas": [{"formula": "(NH4)2S", "space_group": "Fm-3m", "share_of_atoms": 0.375, "formation_energy_eV_per_atom": -0.377, "structure_is_from": "OQMD"}, {"formula": "CH4", "space_group": "I-43m", "share_of_atoms": 0.341, "formation_energy_eV_per_atom": -0.258, "structure_is_from": "the Materials Project"}, {"formula": "(NH4)2S5", "space_group": "P2_1/c", "share_of_atoms": 0.171, "formation_energy_eV_per_atom": -0.3, "structure_is_from": "the Materials Project"}, {"formula": "C", "share_of_atoms": 0.114}], "energy_above_that_mixture_meV_per_atom": 79}, "measured": ["Measured at 193 K: a = 5.187 Å, b = 9.311 Å, c = 8.847 Å and β = 100.81° (Fleischer et al., Inorganic Chemistry, 2005; COD 4309855). The relaxed volume is 2.3% smaller. In the measured cell, the relaxed fractional coordinates put every atom but H within 0.04 Å of its measured place, and every H within 0.27 Å. A measured place of H is often rough, above all where it was found with X-rays, which hardly see H and put it too near the atom that it is bonded to.", "Measured: volume 9.54 Å³/atom (193 K, diffraction)."], "notes_on_the_results": {"notes": ["DFT reaches this structure both by itself and after a learned potential has taken the relaxation's first steps. No distortion of lower symmetry was looked for, except any that an order of spins or orbitals brings, so the crystal may be unstable against one.", "The strongest bonds, judged by their lengths, form separate C₂H₇NS groups, and the shortest contact between those is H–S at 2.14 Å. Between atoms other than H it is N–S at 3.18 Å.", "The relaxed crystal is itself among the listed phases, and the Materials Project or the COD lists a sample in its space group.", "No moments survive from a start with parallel spins.", "The band gap is indirect, from the zone-boundary point k = (0, 1, 0) to a point near k = (0, 0.75, 0). At their nearest, the two edges' k-points lie 0.17 Å⁻¹ apart. The least direct gap lies at a point near k = (0, 0.89, 0). Here k is in the reciprocal axes of the conventional cell."]}, "run_times": {"relaxation_and_ground_state": ["The learned potential PET-MAD, first guess at the structure, which DFT may not use (22 atoms): 14 s on 4 vCPUs (Intel Xeon).", "r²SCAN+rVV10 single point, 2 runs (22 atoms, 45 k-points, spin-polarised): 4 to 9 s each on 16 vCPUs (AMD EPYC).", "r²SCAN+rVV10 relaxation, 4 runs (22 atoms): from 9 s (30 k-points, 7 steps) to 17 s (45 k-points, 10 steps) on 16 vCPUs (AMD EPYC), summing to 49 s.", "r²SCAN+rVV10 single point with band energies, 2 runs (22 atoms, 48 k-points): 6 s (bands at 15 k-points) and 12 s (bands at 116 k-points) on 16 vCPUs (AMD EPYC).", "r²SCAN+rVV10 single point with band energies (22 atoms, 48 k-points, bands at 10 k-points): 8 s on 4 vCPUs (AMD EPYC).", "Together these used 23 vCPU-minutes."]}}